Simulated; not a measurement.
{"formula": "Ca2AlMoO6", "space_group": "P2_1/c", "property": "electric field gradients and quadrupole couplings", "method": {"name": "r²SCAN+U (U = 2.7 eV on Mo)", "program": "dft", "known_error": "In our tests on 74 crystals, none a known magnet or with a U, 83 quadrupole couplings lay typically 10% from the measured ones, but small ones can be far off, and in four salts with nearly degenerate d orbitals Fe's Mössbauer splittings were mostly 1.6 to 3 times too large."}, "notes": ["The gradients are for atoms at rest. Vzz is the tensor's principal value of largest size. A coupling is the size of eQVzz/h, for the isotope's tabulated quadrupole moment Q (Stone, IAEA, INDC(NDS)-0833, 2021). A site's number counts its element's sites in the structure's order.", "The gradients are those of the magnetic state, whose order, uneven filling of the orbitals or slight distortion can give a site a gradient or an asymmetry that the structure's symmetry forbids. Where it makes a site's atoms differ, the largest is given. An NQR line leaves out the hyperfine field of that order, which would split it.", "The remaining notes are on the crystal's structure and ground state.", "The gap in r²SCAN+U may be too narrow, but a U on Mo or W can also open a gap in a crystal that is really a metal.", "r²SCAN+U can choose the wrong magnetic order, or give one to a crystal that really has none.", "A U can give moments to a compound with one d electron that really has none, as it does the metal SrVO₃, and VO₂, whose ions really pair."], "caution": "The crystal's structure or ground state is in some doubt; see the notes after the results.", "values": {"sites": {"Ca": {"Vzz_1e21_V_per_m2": -2.22, "asymmetry": 0.24, "isotope": "43Ca", "quadrupole_coupling_size_MHz": 2.19, "highest_NQR_line_MHz": 0.467}, "Al": {"Vzz_1e21_V_per_m2": 1.53, "asymmetry": 0.26, "Vzz_axis": "towards a neighbouring O", "isotope": "27Al", "quadrupole_coupling_size_MHz": 5.43, "highest_NQR_line_MHz": 1.61}, "Mo": {"Vzz_1e21_V_per_m2": 8.09, "asymmetry": 0.2, "isotope": "95Mo", "quadrupole_coupling_size_MHz": 4.31, "highest_NQR_line_MHz": 1.28}, "O1": {"Vzz_1e21_V_per_m2": 4.21, "asymmetry": 0.7, "isotope": "17O", "quadrupole_coupling_size_MHz": 2.61, "highest_NQR_line_MHz": 0.725}, "O2": {"Vzz_1e21_V_per_m2": 1.88, "asymmetry": 0.78, "isotope": "17O", "quadrupole_coupling_size_MHz": 1.17, "highest_NQR_line_MHz": 0.32}, "O3": {"Vzz_1e21_V_per_m2": 4.33, "asymmetry": 0.62, "isotope": "17O", "quadrupole_coupling_size_MHz": 2.68, "highest_NQR_line_MHz": 0.755}}}, "structure": {"cell": {"a": 5.328, "b": 5.372, "c": 9.264, "beta": 124.63}, "sites": [["Ca", "4e", 0.2402, 0.0378, 0.7467], ["Al", "2a", 0, 0, 0], ["Mo", "2d", 0.5, 0, 0.5], ["O", "4e", 0.1635, 0.2191, 0.4603], ["O", "4e", 0.2566, 0.7148, 0.4651], ["O", "4e", 0.3144, 0.0164, 0.2427]], "relaxed_in": "r²SCAN+U (U = 2.7 eV on Mo)", "starting_structure": "a calculated one from the Alexandria database"}, "ground_state": {"method": "r²SCAN+U", "program": "dft", "energy_above_hull_meV_per_atom": 8, "magnetic_order": "ferromagnetic"}, "notes_on_the_results": {"notes": ["By Löwdin's projections, Al's p orbital along the axis of Vzz holds 0.45 electrons, and the two across it 0.46 each on average. These counts move charge from anions to cations, so they compare only between sites with like neighbours, and to about 0.03 electron. In our tests an imbalance of under 0.2 electron followed the gradient poorly.", "The remaining notes are on the crystal's structure and ground state.", "The electrons with a U may settle in several states, and this is the lowest that a search found in this cell."]}, "run_times": {"this_property": ["r²SCAN+U single point with electric field gradients (20 atoms, 192 k-points, spin-polarised): 36 s on 16 vCPUs (AMD EPYC).", "r²SCAN+U single point (20 atoms, 192 k-points, spin-polarised): 40 s on 16 vCPUs (AMD EPYC).", "Together these used 20 vCPU-minutes."]}}